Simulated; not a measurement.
{"formula": "KSr(CO3)F", "space_group": "P-6m2", "property": "orbital make-up of the electronic states", "method": {"name": "r²SCAN, with Löwdin's projections of the states", "program": "our DFT code", "known_error": "In our tests on 61 crystals, our DFT code and VASP agreed within 0.05 eV on a centre and 1 point on a share nine times in ten, but another choice of orbitals often changes a share by 10 to 60% of itself, and typically moves a centre by 0.1 eV, or by 0.3 for an early metal's d and 0.7 for a metal's p."}, "notes": ["Our DFT code projects the states on free atoms' orbitals, made orthogonal by Löwdin's method, and our own script averages over energy, so counts and shares are approximate.", "A shell's centre is the mean energy of the middle 80% of its filled states, over all its element's atoms, and its marks are the means around their 10% and 90% points. Its count includes its share of the bonds, so a formally empty shell has one too.", "What a shell has below the lowest energy that is counted, as in the 2s bands of N, O and F, is left out, so its count can be short.", "Energies are from the valence-band top, and states are counted down to −12 eV, or −17 for K 3p. A shell may have gaps between its marks, so its centre is a mean and needn't be a level. Weight in a distant band can pull a mark far out, and the centre too.", "The shares of the highest filled and the lowest empty state are means over any states that are degenerate with them. Those within 0.3 eV can differ, since a flatter band nearby can outweigh that state.", "The empty d shell of Sr is projected on for the shares, and not for the counts.", "The d shell of Sr is wide enough to take in part of the neighbours' states, so its weight in the filled states can be too high.", "The remaining notes are on the crystal's structure and ground state.", "The gap in r²SCAN is typically 20 to 30% too narrow, by our tests."], "caution": "Some of these results are doubtful; see the notes after them.", "values": {"filled_shells": {"K 3p": {"electrons_per_atom": 6.0, "centre_eV": -12.12, "lower_mark_eV": -12.2, "upper_mark_eV": -12.0}, "C 2p": {"electrons_per_atom": 1.4, "centre_eV": -5.6, "lower_mark_eV": -5.9, "upper_mark_eV": -5.5}, "O 2p": {"electrons_per_atom": 4.9, "centre_eV": -2.77, "lower_mark_eV": -6.4, "upper_mark_eV": -0.7}, "F 2p": {"electrons_per_atom": 5.8, "centre_eV": -2.9, "lower_mark_eV": -3.3, "upper_mark_eV": -2.6}}, "shares_within_0.3_eV_of_the_valence_band_top_percent": {"O 2p": 97, "Sr 4d": 2, "the rest": 1}, "shares_within_0.3_eV_of_the_conduction_band_bottom_percent": {"Sr 4d": 3, "the rest": 96}, "shares_of_the_highest_filled_state_percent": {"O 2p": 99, "the rest": 1}, "shares_of_the_lowest_empty_state_percent": {"Sr 4d": 2, "the rest": 97}}, "structure": {"cell": {"a": 5.247, "c": 4.71}, "sites": [["K", "1a", 0, 0, 0], ["Sr", "1d", "1/3", "2/3", 0.5], ["C", "1f", "2/3", "1/3", 0.5], ["O", "3k", 0.8086, 0.1914, 0.5], ["F", "1c", "1/3", "2/3", 0]], "relaxed_in": "r²SCAN", "starting_structure": "a measured one from the Crystallography Open Database"}, "ground_state": {"method": "r²SCAN", "program": "our DFT code", "energy_above_hull_meV_per_atom": 8, "magnetic_order": "none"}, "notes_on_the_results": {"notes": ["The highest energy at which K 3p holds most of the states is −12.02 eV, and the next band begins 4.00 eV above that.", "The rest of the states lies in shells that aren't named, such as most elements' outer s, or in no orbital, as between the atoms. At the conduction-band bottom it is so large that the named shells are a poor description. Most metals' empty p shells aren't projected on, so their neighbours' counts and shares take in part of that weight."]}, "run_times": {"this_property": ["Our DFT code, r²SCAN single point with density of states, 2 runs (7 atoms, 6×6×6 k-mesh, 12×12×12 k-mesh for the density of states): 30 s each on 4 vCPUs (AMD EPYC).", "Of these, the runs added for the analysis of the shells (methods run: r²SCAN) used 2.0 vCPU-minutes.", "Of these, the runs added for the analysis of the band edges (methods run: r²SCAN) used 2.0 vCPU-minutes.", "A calculation may also rest on runs that weren't added for it."]}}